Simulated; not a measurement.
{"material": "amorphous SiO₂/largely crystalline HfO₂ with an oxide layer of 50% Dy and 50% Mg", "family": "dipole layers between amorphous silica and largely crystalline hafnia", "design": {"dopant": "Mg", "codopant": "Dy", "share": 50}, "added_cations_1e14_per_cm2": {"Dy": 3.63, "Mg": 3.63}, "method": "Learned potentials made this structure. NEP89 quenched the two films, and PET-MAD relaxed them, and then, with every mass set to 25 u, melted the middle of the stack at 5000 K, held it at 3200 K for 4.5 ps, cooled it to 1400 K in 9 ps and then to 100 K, and relaxed it. r²SCAN in our DFT code at 500 eV (PAW, Γ point, dipole correction) then relaxed it for up to 12 steps, towards 0.12 eV/Å. Atoms tagged 0 stayed where the potentials put them, and those tagged 2 moved as one body. The undoped stacks' and crystalline oxides' values were calculated beforehand in our DFT code, with the same PAW files. A threshold shift is the vacuum step of a blank, which is the same stack with a layer of HfO₂, less this stack's. The learned potential is poor for open 4f shells, so it melted Y in place of Dy, and only the DFT relaxation tells the two apart. There Dy is trivalent, with its 4f electrons held in the core, so their levels are left out of the gap.", "check_against_measurements": "This method missed its check: for six elements, differences between mean shifts were 0.32 V off, where 0.25 was allowed and predicting no change gives 0.44. That supports a large change's direction, and not its size. The other quantities are unchecked. Measured with Dy alone, in other stacks: about −0.25 V from a 1 nm cap, of which an unknown share reached the interface (Van Elshocht et al., Journal of Vacuum Science and Technology B 27, 209, 2009).", "limits": "There is no silicon channel, gate metal or fixed charge, and the layer was put at the interface by hand. The potentials have no explicit long-range electrostatics. PET-MAD's energies favour large dipoles more than r²SCAN's do, so it probably exaggerates differences between layers. The slab's free faces can set its gap. The melt's height is fixed by an assumed volume for each oxide, which the added thickness mostly repeats.", "note": "This is one small glass. Its step scatters from glass to glass by 0.6 to 1.2 V, depending on the layer, so only the mean of many is a prediction. A state's shares are as our DFT code divides it among the atoms, and another division would give other shares.", "caution": "Some of these results are doubtful; see the notes after them.", "zero_of_the_shifts": "The blank only adds HfO₂ to HfO₂, which should shift nothing, yet its vacuum step lies 0.26 ± 0.05 V from that of the stack with no layer, for an unknown cause. So the zero of these shifts is unsure by about that much, and those from the blank were mostly more negative than the measured ones.", "threshold_shift_of_all_cells_V": {"mean": -0.388, "standard_error": 0.078, "cells": 128, "mean_from_the_stack_with_no_layer": -0.124}, "r2SCAN": {"vacuum_step_hafnia_less_silica_eV": -0.763, "slab_gap_eV": 4.277, "highest_filled_state_shares": {"Si": 0.0, "O": 0.94, "Hf": 0.03, "Dy": 0.01, "Mg": 0.02}, "lowest_empty_state_shares": {"Si": 0.11, "O": 0.61, "Hf": 0.16, "Dy": 0.06, "Mg": 0.06}, "threshold_shift_V": -1.379, "largest_force_left_eV_per_angstrom": 0.085, "dopants": {"Dy": {"effective_coordination_number": 5.01, "oxygen_bond_angstrom": 2.244, "share_of_its_oxygens_on_Si": 0.41, "share_of_its_oxygens_on_Hf": 0.53}, "Mg": {"effective_coordination_number": 3.79, "oxygen_bond_angstrom": 1.975, "share_of_its_oxygens_on_Si": 0.67, "share_of_its_oxygens_on_Hf": 0.33}}, "Si_O_Si_bridges": 42, "oxygens_on_one_Si": 12, "O_O_bonds": 0}, "structure_from_the_learned_potentials": {"cell_angstrom": [10.5, 10.5, 29.0], "elements": "Si Si O O O Si O Si Si O O Si O O Si O O O O O O Si O O Si Si Si Si O O O Si O O O O Si O Si O O O O O Si O O O Si O O Si O Si O O Si O O O Si O Si O O O O O Si O Si O Hf O Hf O O O O O O O O O Hf Hf Hf Hf O O O O O O O Hf Hf Hf O O O O O Hf Hf O O O O Hf O Hf O O O Hf O Hf Hf O Hf O O Hf O O O O Hf Hf Hf O Hf O O O O O Hf O Hf O O O Dy Mg O O Mg Dy Dy Mg O Mg O O O O Dy O O O", "tags": "110100111011100001001011010000100110001000000011011111000101111100111011111111111121212121222112112221222221222212122122121212212121112121111222111111111111111111", "positions_angstrom": [[9.842, 3.857, 15.15], [5.804, 7.564, 9.713], [6.332, 1.3, 5.37], [5.383, 0.571, 14.535], [5.314, 8.679, 8.578], [4.929, 1.329, 6.224], [3.547, 0.008, 12.696], [7.107, 3.58, 10.401], [0.422, 8.276, 12.022], [9.841, 3.925, 7.097], [5.591, 3.974, 10.639], [9.385, 9.104, 14.696], [0.834, 3.866, 11.57], [1.359, 10.039, 5.617], [8.41, 9.022, 7.564], [3.289, 8.158, 5.797], [5.456, 6.79, 6.593], [7.995, 4.197, 11.63], [3.045, 9.826, 7.81], [9.927, 9.384, 7.135], [4.523, 6.7, 10.214], [8.284, 3.799, 7.559], [1.921, 1.416, 10.957], [0.026, 8.726, 13.526], [10.483, 0.13, 6.262], [7.699, 3.701, 13.139], [7.74, 1.018, 6.144], [6.879, 6.454, 7.288], [4.402, 2.863, 6.304], [0.426, 1.409, 7.132], [9.871, 1.699, 11.219], [3.821, 6.833, 6.576], [3.861, 0.31, 5.534], [2.715, 1.033, 15.033], [9.903, 5.102, 16.153], [8.003, 7.577, 6.959], [0.567, 2.962, 7.523], [3.082, 6.84, 8.055], [0.682, 2.478, 10.688], [7.867, 2.301, 7.131], [8.279, 9.181, 9.156], [9.19, 0.723, 5.391], [6.716, 6.516, 8.907], [3.444, 5.372, 5.95], [4.472, 10.071, 8.583], [1.948, 3.514, 6.949], [7.734, 7.729, 18.071], [3.896, 10.316, 10.124], [2.856, 9.693, 6.18], [2.847, 5.023, 12.798], [7.288, 1.934, 10.552], [3.519, 5.827, 9.239], [6.722, 8.181, 10.938], [8.34, 1.365, 11.631], [8.104, 3.951, 9.151], [0.556, 2.949, 9.142], [3.469, 4.04, 6.899], [9.567, 8.128, 11.142], [7.447, 10.14, 6.926], [6.27, 3.998, 13.726], [3.924, 1.087, 13.958], [1.604, 9.263, 11.416], [1.715, 5.22, 11.647], [4.518, 7.154, 13.924], [3.98, 4.497, 8.404], [5.157, 0.792, 7.758], [2.259, 5.467, 10.161], [9.536, 0.19, 15.108], [2.723, 0.018, 11.272], [7.414, 4.981, 6.863], [8.2, 8.924, 10.737], [7.88, 8.956, 14.184], [7.763, 6.35, 19.52], [4.55, 5.126, 17.891], [7.673, 1.116, 19.344], [9.176, 2.693, 16.135], [9.437, 0.03, 19.443], [7.724, 4.804, 18.023], [6.031, 5.252, 19.904], [2.397, 0.032, 19.788], [8.925, 4.339, 13.944], [9.444, 2.577, 19.67], [2.462, 9.52, 23.621], [5.898, 7.824, 19.864], [2.46, 2.836, 22.096], [2.449, 9.092, 18.389], [5.96, 8.085, 22.101], [9.42, 8.928, 18.12], [4.21, 6.682, 21.615], [4.268, 2.555, 18.064], [9.462, 9.517, 23.626], [7.71, 9.204, 21.809], [2.46, 1.46, 23.568], [9.503, 7.832, 19.926], [4.133, 10.184, 17.964], [4.212, 0.171, 23.193], [4.31, 6.402, 19.556], [9.638, 3.996, 18.056], [2.461, 6.711, 23.571], [0.711, 9.204, 21.805], [0.714, 6.683, 21.614], [5.654, 8.358, 16.161], [0.71, 3.954, 21.803], [5.961, 2.837, 22.096], [7.712, 0.17, 23.194], [2.458, 4.269, 23.622], [7.709, 6.684, 21.615], [0.77, 7.747, 18.036], [4.21, 1.433, 21.612], [7.711, 5.42, 23.194], [0.713, 1.432, 21.61], [9.461, 2.836, 22.095], [9.541, 5.31, 19.67], [5.962, 4.265, 23.625], [6.013, 2.524, 20.013], [4.21, 5.42, 23.196], [7.712, 1.432, 21.611], [5.921, 8.961, 18.052], [0.712, 5.42, 23.193], [9.461, 6.707, 23.568], [0.73, 1.249, 19.422], [4.211, 3.954, 21.808], [3.972, 7.659, 17.976], [9.461, 8.086, 22.1], [0.841, 10.323, 17.726], [4.214, 9.207, 21.804], [9.461, 1.456, 23.564], [2.165, 7.036, 15.4], [2.462, 8.087, 22.098], [4.201, 1.131, 19.479], [0.712, 0.171, 23.192], [2.45, 7.838, 20.013], [2.652, 3.906, 18.036], [0.881, 5.064, 18.027], [5.96, 9.514, 23.63], [7.696, 10.205, 17.504], [9.462, 4.267, 23.623], [2.415, 2.547, 19.91], [5.993, 3.775, 18.44], [0.704, 3.16, 14.648], [0.819, 6.396, 19.568], [5.962, 1.454, 23.563], [7.712, 3.954, 21.806], [5.958, 6.706, 23.571], [0.792, 1.257, 15.908], [2.671, 6.918, 13.569], [1.118, 6.744, 12.155], [7.134, 2.2, 17.693], [4.813, 4.011, 12.428], [7.549, 1.135, 15.723], [4.126, 6.48, 16.03], [0.514, 6.711, 16.299], [6.02, 0.015, 19.556], [2.558, 3.613, 14.374], [2.628, 5.282, 19.663], [3.863, 2.571, 13.337], [2.944, 4.35, 16.112], [0.905, 2.532, 17.781], [5.757, 8.854, 14.105], [9.746, 8.285, 16.051], [8.16, 10.256, 11.641], [7.99, 2.006, 13.121]]}, "structure_after_r2SCAN": {"cell_angstrom": [10.5, 10.5, 29.0], "elements": "Si Si O O O Si O Si Si O O Si O O Si O O O O O O Si O O Si Si Si Si O O O Si O O O O Si O Si O O O O O Si O O O Si O O Si O Si O O Si O O O Si O Si O O O O O Si O Si O Hf O Hf O O O O O O O O O Hf Hf Hf Hf O O O O O O O Hf Hf Hf O O O O O Hf Hf O O O O Hf O Hf O O O Hf O Hf Hf O Hf O O Hf O O O O Hf Hf Hf O Hf O O O O O Hf O Hf O O O Dy Mg O O Mg Dy Dy Mg O Mg O O O O Dy O O O", "tags": "110100111011100001001011010000100110001000000011011111000101111100111011111111111121212121222112112221222221222212122122121212212121112121111222111111111111111111", "positions_angstrom": [[10.121, 3.762, 14.961], [5.815, 7.57, 9.716], [6.332, 1.3, 5.37], [5.615, 0.422, 14.283], [5.314, 8.679, 8.578], [4.929, 1.329, 6.224], [3.565, -0.047, 12.628], [7.127, 3.601, 10.404], [0.555, 8.239, 11.891], [9.841, 3.925, 7.097], [5.633, 4.059, 10.615], [9.64, 8.995, 14.538], [0.861, 3.836, 11.556], [1.359, 10.039, 5.617], [8.41, 9.022, 7.564], [3.289, 8.158, 5.797], [5.456, 6.79, 6.593], [8.044, 4.201, 11.614], [3.045, 9.826, 7.81], [9.927, 9.384, 7.135], [4.521, 6.72, 10.215], [8.284, 3.799, 7.559], [1.927, 1.393, 10.928], [0.323, 8.732, 13.401], [10.483, 0.13, 6.262], [7.806, 3.732, 13.138], [7.74, 1.018, 6.144], [6.879, 6.454, 7.288], [4.402, 2.863, 6.304], [0.426, 1.409, 7.132], [9.876, 1.678, 11.186], [3.821, 6.833, 6.576], [3.861, 0.31, 5.534], [3.01, 1.063, 14.956], [10.316, 4.996, 15.952], [8.003, 7.577, 6.959], [0.567, 2.962, 7.523], [3.082, 6.84, 8.055], [0.695, 2.457, 10.677], [7.867, 2.301, 7.131], [8.279, 9.181, 9.156], [9.19, 0.723, 5.391], [6.716, 6.516, 8.907], [3.444, 5.372, 5.95], [4.472, 10.071, 8.583], [1.948, 3.514, 6.949], [8.116, 7.615, 17.838], [3.955, 10.365, 10.101], [2.856, 9.693, 6.18], [2.953, 4.97, 12.712], [7.277, 1.956, 10.574], [3.537, 5.829, 9.232], [6.758, 8.165, 10.945], [8.349, 1.367, 11.619], [8.104, 3.951, 9.151], [0.556, 2.949, 9.142], [3.469, 4.04, 6.899], [9.632, 8.138, 11.104], [7.447, 10.14, 6.926], [6.407, 4.097, 13.759], [4.156, 1.015, 13.809], [1.701, 9.209, 11.22], [1.775, 5.162, 11.612], [4.816, 7.026, 13.644], [3.98, 4.497, 8.404], [5.157, 0.792, 7.758], [2.278, 5.409, 10.115], [9.726, 0.087, 14.931], [2.758, 0.01, 11.214], [7.414, 4.981, 6.863], [8.242, 8.914, 10.738], [8.194, 8.703, 13.945], [8.145, 6.236, 19.286], [4.94, 5.026, 17.64], [8.037, 1.007, 19.13], [9.489, 2.596, 15.955], [9.811, -0.065, 19.215], [8.117, 4.694, 17.803], [6.411, 5.14, 19.676], [2.785, -0.081, 19.529], [9.109, 4.306, 13.857], [9.836, 2.473, 19.451], [2.862, 9.407, 23.376], [6.288, 7.712, 19.618], [2.86, 2.723, 21.85], [2.837, 8.984, 18.127], [6.36, 7.972, 21.856], [9.796, 8.827, 17.916], [4.611, 6.568, 21.37], [4.651, 2.458, 17.826], [9.862, 9.403, 23.38], [8.11, 9.09, 21.563], [2.86, 1.347, 23.322], [9.893, 7.726, 19.691], [4.529, 10.082, 17.718], [4.613, 0.057, 22.947], [4.699, 6.302, 19.311], [10.031, 3.893, 17.867], [2.861, 6.597, 23.325], [1.111, 9.09, 21.56], [1.114, 6.569, 21.369], [6.01, 8.257, 15.91], [1.11, 3.84, 21.557], [6.361, 2.724, 21.85], [8.112, 0.056, 22.948], [2.858, 4.155, 23.377], [8.109, 6.57, 21.369], [1.148, 7.648, 17.814], [4.61, 1.319, 21.366], [8.111, 5.307, 22.949], [1.113, 1.318, 21.364], [9.861, 2.722, 21.85], [9.928, 5.213, 19.454], [6.362, 4.151, 23.379], [6.406, 2.417, 19.771], [4.61, 5.307, 22.951], [8.112, 1.318, 21.366], [6.31, 8.849, 17.816], [1.112, 5.306, 22.948], [9.861, 6.594, 23.323], [1.116, 1.134, 19.186], [4.611, 3.841, 21.562], [4.354, 7.552, 17.726], [9.861, 7.972, 21.854], [1.194, 10.219, 17.492], [4.614, 9.093, 21.559], [9.861, 1.342, 23.319], [2.545, 7.067, 15.248], [2.862, 7.973, 21.853], [4.585, 1.021, 19.229], [1.112, 0.057, 22.946], [2.857, 7.734, 19.76], [3.031, 3.807, 17.817], [1.265, 4.957, 17.83], [6.36, 9.401, 23.384], [8.048, 10.098, 17.296], [9.862, 4.153, 23.377], [2.802, 2.435, 19.656], [6.373, 3.687, 18.208], [0.936, 3.034, 14.389], [1.216, 6.298, 19.338], [6.362, 1.341, 23.317], [8.112, 3.841, 21.56], [6.358, 6.592, 23.325], [1.028, 1.144, 15.711], [2.932, 6.914, 13.396], [1.216, 6.702, 12.07], [7.48, 2.088, 17.473], [4.95, 4.118, 12.425], [7.808, 1.06, 15.554], [4.497, 6.376, 15.791], [0.893, 6.629, 16.092], [6.395, -0.102, 19.332], [2.797, 3.47, 14.244], [3.032, 5.17, 19.434], [4.141, 2.5, 13.174], [3.248, 4.317, 15.898], [1.267, 2.424, 17.542], [6.071, 8.728, 13.855], [10.079, 8.187, 15.868], [8.15, 10.258, 11.622], [8.045, 2.019, 13.117]]}, "notes_on_the_results": {"known_limit": "Where our DFT code holds a lanthanide's 4f shell in the core, it uses pslibrary's PAW files with an added f projector. That projector was set by agreement with VASP, so a repeat in VASP isn't wholly independent. "}, "run_times": ["melt and quench of 2 cells with the learned potential PET-MAD, 64 runs (162 atoms): 2,444 to 7,464 s each on 4 vCPUs (AMD EPYC, Intel Xeon).", "r²SCAN relaxation in our DFT code, 128 runs (162 atoms): 111 to 1,557 s each on 16 vCPUs (AMD EPYC, Intel Xeon).", "HSE06 single point in our DFT code, 4 runs (162 atoms): 434 to 1,188 s each on 16 vCPUs (AMD EPYC, Intel Xeon)."]}